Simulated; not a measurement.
{"material": "amorphous Hf₀.₇Ta₀.₃O₂.₁₅ on 4H-SiC", "family": "amorphous insulators on GaN and silicon carbide", "design": {"channel": "4H-SiC", "host": "Hf", "guest": "Ta", "share": 0.3, "nitrogen": 0}, "what": "one periodic stack of amorphous Hf₀.₇Ta₀.₃O₂.₁₅ and 4H-SiC(0001), with two interfaces", "formula": "Hf19Ta8C120H24O70Si120", "method": "Quenched from the melt with the learned potential PET-MAD, and partly relaxed in r²SCAN with the channel's inner planes held. The barriers use this stack's line-up, HSE06 edges for the channel, and dielectric-dependent PBE0 edges for the vibrating glass. The channel is two mirrored halves, whose backs are capped with hydrogen and face each other across a gap.", "check_against_measurements": {"summary": "Barriers for holes were compared with 18 photoemission values from three groups, mostly of simple oxides on GaN. A change of insulator within one group's values was 0.63 eV off, against 1.03 eV for predicting no change, but among the metal oxides alone it was hardly better than predicting no change. Barriers for electrons failed the same check (1.6 eV off, no better than no change), and oxynitrides, the interface's own dipole and the other properties are unchecked.", "properties": {"barrier for holes": {"bar": "missed, with an error in a change of 0.63 eV, where 0.5 was allowed and predicting no change gives 1.03", "least_change_taken_as_resolved": "0.65 eV"}}, "failed": {"barrier for electrons": "an error in a change of 1.63 eV, against a bar of 0.50 and 1.60 for predicting no change"}}, "known_limit": "Against 12 measured cases on GaN and SiC, ten of this method's conduction edges were within about 0.8 eV, as often high as low. MgO's was about 3 eV too low, and that of an oxide of Al and Ti 1.5 eV too high. So a change in the barrier for electrons between insulators was no better than predicting none.", "caveats": ["By our own rule, a cell is partly crystallised if its cations' strongest Bragg peak is over half a perfect crystal's. Glassy ones have 0.15 to 0.4 of it, and some lie between.", "The hybrid's gaps of these glasses can miss those of real films by about 2 eV either way. Silica's is 9.9 eV against a measured 8.9 (Afanas'ev and Stesmans, 2000), and MgO's barriers on GaN are 2.3 eV for holes and 0.1 for electrons, against a measured 1.2 and 2.8 (Supardan and colleagues, 2019)."], "against_photoemission": "This very pair wasn't compared. In the check's HfO₂ on 4H-SiC, the insulator's conduction edge over the channel's valence edge is 0.23 eV above one group's measured value, and the barrier for holes is 0.57 eV above one group's measured value. This design may miss by another amount.", "quench_ps": 13.8, "partly_crystallised": false, "strongest_bragg_peak_of_the_cations": 0.266, "barriers_ev": {"electrons": 0.209, "holes": 2.399}, "r2scan_gap_at_one_k_point_ev": 2.601, "largest_force_left_ev_angstrom": 0.045, "structure_from_learned_potential": {"lattice_angstrom": [[9.228, 5.328, 0.0], [-9.228, 5.328, 0.0], [0.0, 0.0, 43.456]], "sites_fractional": [["Si", 0.0037, 0.5052, 0.6306], ["Si", 0.1739, 0.838, 0.6321], ["Si", 0.0008, 0.0014, 0.6326], ["Si", 0.1695, 0.3358, 0.6304], ["Si", 0.3339, 0.6688, 0.6317], ["Si", 0.3321, 0.1664, 0.6287], ["Si", 0.5008, 0.5015, 0.6305], ["Si", 0.6672, 0.8315, 0.6316], ["Si", 0.5076, 0.0044, 0.6306], ["Si", 0.6682, 0.3316, 0.6297], ["Si", 0.8295, 0.6637, 0.631], ["Si", 0.8355, 0.1673, 0.6288], ["C", 0.169, 0.6704, 0.6163], ["C", 0.3382, 0.0019, 0.6162], ["C", 0.1654, 0.1664, 0.6158], ["C", 0.3354, 0.5032, 0.6162], ["C", 0.502, 0.8352, 0.6171], ["C", 0.501, 0.3342, 0.6163], ["C", 0.6667, 0.6666, 0.6158], ["C", 0.8344, 0.9987, 0.6166], ["C", 0.6692, 0.1673, 0.615], ["C", 0.8346, 0.5002, 0.616], ["C", 0.0019, 0.8335, 0.6186], ["C", 0.0026, 0.3368, 0.6166], ["Si", 0.167, 0.6675, 0.573], ["Si", 0.3341, 0.9998, 0.5727], ["Si", 0.1659, 0.1663, 0.5726], ["Si", 0.3338, 0.5009, 0.5729], ["Si", 0.5003, 0.8335, 0.5732], ["Si", 0.5002, 0.3338, 0.5726], ["Si", 0.6665, 0.6667, 0.5727], ["Si", 0.8335, 0.9992, 0.573], ["Si", 0.6667, 0.1665, 0.5721], ["Si", 0.8337, 0.5002, 0.5727], ["Si", 0.0004, 0.8333, 0.5738], ["Si", 0.0006, 0.3343, 0.5728], ["C", 0.1667, 0.5, 0.5583], ["C", 0.3333, 0.8333, 0.5583], ["C", 0.1667, 1.0, 0.5583], ["C", 0.3333, 0.3333, 0.5583], ["C", 0.5, 0.6667, 0.5583], ["C", 0.5, 0.1667, 0.5583], ["C", 0.6667, 0.5, 0.5583], ["C", 0.8333, 0.8333, 0.5583], ["C", 0.6667, 1.0, 0.5583], ["C", 0.8333, 0.3333, 0.5583], ["C", 0.0, 0.6667, 0.5583], ["C", 0.0, 0.1667, 0.5583], ["Si", 0.1667, 0.5, 0.5147], ["Si", 0.3333, 0.8333, 0.5147], ["Si", 0.1667, 1.0, 0.5147], ["Si", 0.3333, 0.3333, 0.5147], ["Si", 0.5, 0.6667, 0.5147], ["Si", 0.5, 0.1667, 0.5147], ["Si", 0.6667, 0.5, 0.5147], ["Si", 0.8333, 0.8333, 0.5147], ["Si", 0.6667, 1.0, 0.5147], ["Si", 0.8333, 0.3333, 0.5147], ["Si", 0.0, 0.6667, 0.5147], ["Si", 0.0, 0.1667, 0.5147], ["C", 0.1667, 0.6667, 0.5002], ["C", 0.3333, 0.0, 0.5002], ["C", 0.1667, 0.1667, 0.5002], ["C", 0.3333, 0.5, 0.5002], ["C", 0.5, 0.8333, 0.5002], ["C", 0.5, 0.3333, 0.5002], ["C", 0.6667, 0.6667, 0.5002], ["C", 0.8333, 0.0, 0.5002], ["C", 0.6667, 0.1667, 0.5002], ["C", 0.8333, 0.5, 0.5002], ["C", 0.0, 0.8333, 0.5002], ["C", 0.0, 0.3333, 0.5002], ["Si", 0.1667, 0.6667, 0.4568], ["Si", 0.3333, 0.0, 0.4568], ["Si", 0.1667, 0.1667, 0.4568], ["Si", 0.3333, 0.5, 0.4568], ["Si", 0.5, 0.8333, 0.4568], ["Si", 0.5, 0.3333, 0.4568], ["Si", 0.6667, 0.6667, 0.4568], ["Si", 0.8333, 0.0, 0.4568], ["Si", 0.6667, 0.1667, 0.4568], ["Si", 0.8333, 0.5, 0.4568], ["Si", 0.0, 0.8333, 0.4568], ["Si", 0.0, 0.3333, 0.4568], ["C", 1.0, 0.5, 0.4424], ["C", 0.1667, 0.8333, 0.4424], ["C", 0.0, 0.0, 0.4424], ["C", 0.1667, 0.3333, 0.4424], ["C", 0.3333, 0.6667, 0.4424], ["C", 0.3333, 0.1667, 0.4424], ["C", 0.5, 0.5, 0.4424], ["C", 0.6667, 0.8333, 0.4424], ["C", 0.5, 1.0, 0.4424], ["C", 0.6667, 0.3333, 0.4424], ["C", 0.8333, 0.6667, 0.4424], ["C", 0.8333, 0.1667, 0.4424], ["Si", 1.0, 0.5, 0.3989], ["Si", 0.1667, 0.8333, 0.3989], ["Si", 0.0, 0.0, 0.3989], ["Si", 0.1667, 0.3333, 0.3989], ["Si", 0.3333, 0.6667, 0.3989], ["Si", 0.3333, 0.1667, 0.3989], ["Si", 0.5, 0.5, 0.3989], ["Si", 0.6667, 0.8333, 0.3989], ["Si", 0.5, 1.0, 0.3989], ["Si", 0.6667, 0.3333, 0.3989], ["Si", 0.8333, 0.6667, 0.3989], ["Si", 0.8333, 0.1667, 0.3989], ["C", 0.1667, 0.6667, 0.3843], ["C", 0.3333, 0.0, 0.3843], ["C", 0.1667, 0.1667, 0.3843], ["C", 0.3333, 0.5, 0.3843], ["C", 0.5, 0.8333, 0.3843], ["C", 0.5, 0.3333, 0.3843], ["C", 0.6667, 0.6667, 0.3843], ["C", 0.8333, 0.0, 0.3843], ["C", 0.6667, 0.1667, 0.3843], ["C", 0.8333, 0.5, 0.3843], ["C", 0.0, 0.8333, 0.3843], ["C", 0.0, 0.3333, 0.3843], ["H", 0.1667, 0.6667, 0.3597], ["H", 0.3333, 0.0, 0.3597], ["H", 0.1667, 0.1667, 0.3597], ["H", 0.3333, 0.5, 0.3597], ["H", 0.5, 0.8333, 0.3597], ["H", 0.5, 0.3333, 0.3597], ["H", 0.6667, 0.6667, 0.3597], ["H", 0.8333, 0.0, 0.3597], ["H", 0.6667, 0.1667, 0.3597], ["H", 0.8333, 0.5, 0.3597], ["H", 0.0, 0.8333, 0.3597], ["H", 0.0, 0.3333, 0.3597], ["Si", 0.9925, 0.4996, 0.9983], ["Si", 0.1596, 0.8333, 0.9996], ["Si", 0.9969, 0.0009, 0.0003], ["Si", 0.163, 0.3353, 0.9987], ["Si", 0.3317, 0.6686, 0.9997], ["Si", 0.3266, 0.1659, 0.0003], ["Si", 0.4965, 0.4988, 0.0007], ["Si", 0.6636, 0.8332, 0.0008], ["Si", 0.4927, 0.9991, 0.9995], ["Si", 0.661, 0.3322, 0.9999], ["Si", 0.8295, 0.6665, 0.9996], ["Si", 0.8286, 0.1658, 0.0006], ["C", 0.1627, 0.6664, 0.013], ["C", 0.327, 0.999, 0.0144], ["C", 0.1631, 0.1693, 0.0143], ["C", 0.3296, 0.5008, 0.014], ["C", 0.4967, 0.8347, 0.0145], ["C", 0.4947, 0.3316, 0.0145], ["C", 0.6637, 0.6661, 0.0147], ["C", 0.8304, 0.0004, 0.0144], ["C", 0.6617, 0.165, 0.0141], ["C", 0.8283, 0.4988, 0.0142], ["C", 0.996, 0.8334, 0.0146], ["C", 0.9962, 0.3342, 0.0133], ["Si", 0.1659, 0.6666, 0.0573], ["Si", 0.3321, 0.9996, 0.0578], ["Si", 0.1663, 0.1675, 0.0578], ["Si", 0.3325, 0.5001, 0.0577], ["Si", 0.4993, 0.8336, 0.0579], ["Si", 0.4992, 0.333, 0.0579], ["Si", 0.6664, 0.6664, 0.058], ["Si", 0.8329, 0.0, 0.058], ["Si", 0.6657, 0.1663, 0.0577], ["Si", 0.8325, 0.4998, 0.0576], ["Si", 0.9995, 0.8333, 0.0579], ["Si", 0.9995, 0.3338, 0.0574], ["C", 0.1667, 0.5, 0.0723], ["C", 0.3333, 0.8333, 0.0723], ["C", 0.1667, 1.0, 0.0723], ["C", 0.3333, 0.3333, 0.0723], ["C", 0.5, 0.6667, 0.0723], ["C", 0.5, 0.1667, 0.0723], ["C", 0.6667, 0.5, 0.0723], ["C", 0.8333, 0.8333, 0.0723], ["C", 0.6667, 1.0, 0.0723], ["C", 0.8333, 0.3333, 0.0723], ["C", 0.0, 0.6667, 0.0723], ["C", 0.0, 0.1667, 0.0723], ["Si", 0.1667, 0.5, 0.1159], ["Si", 0.3333, 0.8333, 0.1159], ["Si", 0.1667, 1.0, 0.1159], ["Si", 0.3333, 0.3333, 0.1159], ["Si", 0.5, 0.6667, 0.1159], ["Si", 0.5, 0.1667, 0.1159], ["Si", 0.6667, 0.5, 0.1159], ["Si", 0.8333, 0.8333, 0.1159], ["Si", 0.6667, 1.0, 0.1159], ["Si", 0.8333, 0.3333, 0.1159], ["Si", 0.0, 0.6667, 0.1159], ["Si", 0.0, 0.1667, 0.1159], ["C", 0.1667, 0.6667, 0.1304], ["C", 0.3333, 0.0, 0.1304], ["C", 0.1667, 0.1667, 0.1304], ["C", 0.3333, 0.5, 0.1304], ["C", 0.5, 0.8333, 0.1304], ["C", 0.5, 0.3333, 0.1304], ["C", 0.6667, 0.6667, 0.1304], ["C", 0.8333, 0.0, 0.1304], ["C", 0.6667, 0.1667, 0.1304], ["C", 0.8333, 0.5, 0.1304], ["C", 0.0, 0.8333, 0.1304], ["C", 0.0, 0.3333, 0.1304], ["Si", 0.1667, 0.6667, 0.1738], ["Si", 0.3333, 0.0, 0.1738], ["Si", 0.1667, 0.1667, 0.1738], ["Si", 0.3333, 0.5, 0.1738], ["Si", 0.5, 0.8333, 0.1738], ["Si", 0.5, 0.3333, 0.1738], ["Si", 0.6667, 0.6667, 0.1738], ["Si", 0.8333, 0.0, 0.1738], ["Si", 0.6667, 0.1667, 0.1738], ["Si", 0.8333, 0.5, 0.1738], ["Si", 0.0, 0.8333, 0.1738], ["Si", 0.0, 0.3333, 0.1738], ["C", 1.0, 0.5, 0.1882], ["C", 0.1667, 0.8333, 0.1882], ["C", 0.0, 0.0, 0.1882], ["C", 0.1667, 0.3333, 0.1882], ["C", 0.3333, 0.6667, 0.1882], ["C", 0.3333, 0.1667, 0.1882], ["C", 0.5, 0.5, 0.1882], ["C", 0.6667, 0.8333, 0.1882], ["C", 0.5, 1.0, 0.1882], ["C", 0.6667, 0.3333, 0.1882], ["C", 0.8333, 0.6667, 0.1882], ["C", 0.8333, 0.1667, 0.1882], ["Si", 1.0, 0.5, 0.2318], ["Si", 0.1667, 0.8333, 0.2318], ["Si", 0.0, 0.0, 0.2318], ["Si", 0.1667, 0.3333, 0.2318], ["Si", 0.3333, 0.6667, 0.2318], ["Si", 0.3333, 0.1667, 0.2318], ["Si", 0.5, 0.5, 0.2318], ["Si", 0.6667, 0.8333, 0.2318], ["Si", 0.5, 1.0, 0.2318], ["Si", 0.6667, 0.3333, 0.2318], ["Si", 0.8333, 0.6667, 0.2318], ["Si", 0.8333, 0.1667, 0.2318], ["C", 0.1667, 0.6667, 0.2463], ["C", 0.3333, 0.0, 0.2463], ["C", 0.1667, 0.1667, 0.2463], ["C", 0.3333, 0.5, 0.2463], ["C", 0.5, 0.8333, 0.2463], ["C", 0.5, 0.3333, 0.2463], ["C", 0.6667, 0.6667, 0.2463], ["C", 0.8333, 0.0, 0.2463], ["C", 0.6667, 0.1667, 0.2463], ["C", 0.8333, 0.5, 0.2463], ["C", 0.0, 0.8333, 0.2463], ["C", 0.0, 0.3333, 0.2463], ["H", 0.1667, 0.6667, 0.2709], ["H", 0.3333, 0.0, 0.2709], ["H", 0.1667, 0.1667, 0.2709], ["H", 0.3333, 0.5, 0.2709], ["H", 0.5, 0.8333, 0.2709], ["H", 0.5, 0.3333, 0.2709], ["H", 0.6667, 0.6667, 0.2709], ["H", 0.8333, 0.0, 0.2709], ["H", 0.6667, 0.1667, 0.2709], ["H", 0.8333, 0.5, 0.2709], ["H", 0.0, 0.8333, 0.2709], ["H", 0.0, 0.3333, 0.2709], ["O", 0.4688, 0.7986, 0.906], ["O", 0.1427, 0.6839, 0.9109], ["O", 0.0015, 0.0056, 0.6702], ["Ta", 0.9149, 0.6897, 0.8204], ["O", 0.6605, 0.8155, 0.6689], ["O", 0.9017, 0.2844, 0.8102], ["O", 0.7055, 0.5257, 0.7285], ["Hf", 0.3182, 0.3174, 0.6956], ["O", 0.3242, 0.159, 0.6667], ["O", 0.1617, 0.3429, 0.9608], ["O", 0.7785, 0.6532, 0.7886], ["O", 0.3191, 0.158, 0.9621], ["O", 0.8131, 0.3192, 0.7188], ["Hf", 0.1771, 0.0213, 0.7914], ["O", 0.1643, 0.1736, 0.9066], ["O", 0.209, 0.2023, 0.8128], ["O", 0.0252, 0.8882, 0.824], ["O", 0.4962, 0.4982, 0.6686], ["O", 0.5445, 0.7433, 0.7319], ["O", 0.453, 0.5052, 0.8491], ["O", 0.1643, 0.1906, 0.7241], ["O", 0.634, 0.6581, 0.8989], ["O", 0.828, 0.1633, 0.6661], ["O", 0.4498, 0.2384, 0.7162], ["Hf", 0.82, 0.856, 0.877], ["O", 0.2861, 0.8716, 0.7276], ["O", 0.8378, 0.6686, 0.9623], ["O", 0.7774, 0.9706, 0.9086], ["O", 0.0078, 0.5252, 0.6688], ["O", 0.6557, 0.8255, 0.9634], ["O", 0.3495, 0.5271, 0.9044], ["O", 0.9927, 0.6398, 0.7194], ["Hf", 0.627, 0.6685, 0.7018], ["O", 0.5259, 0.0249, 0.6694], ["O", 0.588, 0.0763, 0.8017], ["O", 0.8033, 0.6392, 0.6683], ["O", 0.0346, 0.6881, 0.7825], ["Ta", 0.941, 0.23, 0.8499], ["O", 0.6495, 0.3726, 0.843], ["Ta", 0.6427, 0.4795, 0.8775], ["O", 0.3837, 0.7646, 0.7789], ["O", 0.9191, 0.0496, 0.8527], ["O", 0.8289, 0.8021, 0.7195], ["O", 0.152, 0.8324, 0.9608], ["Hf", 0.3209, 0.8278, 0.9303], ["O", 0.9619, 0.282, 0.8991], ["O", 0.6236, 0.1394, 0.9115], ["O", 0.7859, 0.6687, 0.8538], ["Hf", 0.1294, 0.0017, 0.9302], ["O", 0.2047, 0.8565, 0.67], ["O", 0.0174, 0.6015, 0.8366], ["O", 0.4932, 0.5027, 0.963], ["O", 0.1484, 0.365, 0.8531], ["Hf", 0.186, 0.6777, 0.7007], ["O", 0.6788, 0.3503, 0.7817], ["Ta", 0.7252, 0.1373, 0.7033], ["O", 0.0053, 0.0064, 0.9632], ["O", 0.1811, 0.3365, 0.6674], ["Hf", 0.1988, 0.6824, 0.8088], ["O", 0.6341, 0.8183, 0.8534], ["O", 0.5511, 0.0626, 0.7285], ["O", 0.8247, 0.1629, 0.9622], ["O", 0.4974, 0.3362, 0.9016], ["O", 0.274, 0.9046, 0.8028], ["Hf", 0.489, 0.1931, 0.933], ["Hf", 0.5229, 0.3558, 0.7559], ["Ta", 0.2952, 0.3999, 0.8207], ["O", 0.3469, 0.6812, 0.9613], ["Hf", 0.17, 0.3514, 0.9161], ["Hf", 0.52, 0.6645, 0.9372], ["Ta", 0.7097, 0.2602, 0.8162], ["Hf", 0.9757, 0.0175, 0.715], ["O", 0.4419, 0.4725, 0.7268], ["O", 0.4275, 0.4433, 0.7845], ["O", 0.797, 0.5022, 0.9007], ["Ta", 0.7891, 0.1393, 0.9205], ["O", 0.0398, 0.9368, 0.7557], ["O", 0.3238, 0.6964, 0.8458], ["O", 0.2252, 0.5023, 0.7969], ["O", 0.4739, 0.9971, 0.9618], ["O", 0.9687, 0.8376, 0.9057], ["Hf", 0.3803, 0.0372, 0.6974], ["Hf", 0.8202, 0.487, 0.6946], ["O", 0.6762, 0.3246, 0.6671], ["O", 0.2207, 0.5575, 0.7296], ["Hf", 0.3809, 0.592, 0.7558], ["O", 0.9827, 0.505, 0.9608], ["O", 0.3156, 0.0039, 0.9136], ["Ta", 0.459, 0.6839, 0.8696], ["O", 0.3797, 0.1379, 0.7714], ["O", 0.6432, 0.3185, 0.9627], ["Hf", 0.9006, 0.7089, 0.7506], ["O", 0.3219, 0.6718, 0.6688], ["Hf", 0.4348, 0.9682, 0.769], ["O", 0.8238, 0.066, 0.7248], ["O", 0.7569, 0.2042, 0.8582], ["Hf", 0.9538, 0.6321, 0.9306]]}, "structure_after_r2scan": {"lattice_angstrom": [[9.228, 5.328, 0.0], [-9.228, 5.328, 0.0], [0.0, 0.0, 43.456]], "sites_fractional": [["Si", 0.0048, 0.5038, 0.6303], ["Si", 0.1748, 0.8368, 0.6321], ["Si", 0.0016, 0.0001, 0.6326], ["Si", 0.1707, 0.3342, 0.6306], ["Si", 0.3346, 0.6671, 0.6314], ["Si", 0.3331, 0.1647, 0.6287], ["Si", 0.5013, 0.5001, 0.6303], ["Si", 0.6679, 0.8302, 0.6317], ["Si", 0.5084, 0.003, 0.6303], ["Si", 0.6687, 0.3308, 0.6295], ["Si", 0.8303, 0.6624, 0.6312], ["Si", 0.836, 0.1663, 0.6288], ["C", 0.1699, 0.6694, 0.6163], ["C", 0.3388, 0.0008, 0.6162], ["C", 0.1663, 0.165, 0.616], ["C", 0.3357, 0.5016, 0.6161], ["C", 0.5028, 0.8338, 0.6172], ["C", 0.5013, 0.3328, 0.6162], ["C", 0.6677, 0.6657, 0.616], ["C", 0.835, 0.9979, 0.6168], ["C", 0.6701, 0.1667, 0.6149], ["C", 0.8356, 0.4996, 0.616], ["C", 0.0024, 0.8323, 0.6188], ["C", 0.0035, 0.3353, 0.6167], ["Si", 0.1671, 0.6673, 0.5729], ["Si", 0.3342, 0.9996, 0.5726], ["Si", 0.166, 0.1661, 0.5727], ["Si", 0.3338, 0.5005, 0.5729], ["Si", 0.5005, 0.8333, 0.5732], ["Si", 0.5002, 0.3335, 0.5726], ["Si", 0.6667, 0.6665, 0.5728], ["Si", 0.8336, 0.999, 0.5731], ["Si", 0.6669, 0.1664, 0.5721], ["Si", 0.8338, 0.5001, 0.5727], ["Si", 0.0004, 0.8329, 0.5738], ["Si", 0.0009, 0.334, 0.5729], ["C", 0.1667, 0.5, 0.5583], ["C", 0.3333, 0.8333, 0.5583], ["C", 0.1667, 1.0, 0.5583], ["C", 0.3333, 0.3333, 0.5583], ["C", 0.5, 0.6667, 0.5583], ["C", 0.5, 0.1667, 0.5583], ["C", 0.6667, 0.5, 0.5583], ["C", 0.8333, 0.8333, 0.5583], ["C", 0.6667, 1.0, 0.5583], ["C", 0.8333, 0.3333, 0.5583], ["C", 0.0, 0.6667, 0.5583], ["C", 0.0, 0.1667, 0.5583], ["Si", 0.1667, 0.5, 0.5147], ["Si", 0.3333, 0.8333, 0.5147], ["Si", 0.1667, 1.0, 0.5147], ["Si", 0.3333, 0.3333, 0.5147], ["Si", 0.5, 0.6667, 0.5147], ["Si", 0.5, 0.1667, 0.5147], ["Si", 0.6667, 0.5, 0.5147], ["Si", 0.8333, 0.8333, 0.5147], ["Si", 0.6667, 1.0, 0.5147], ["Si", 0.8333, 0.3333, 0.5147], ["Si", 0.0, 0.6667, 0.5147], ["Si", 0.0, 0.1667, 0.5147], ["C", 0.1667, 0.6667, 0.5002], ["C", 0.3333, 0.0, 0.5002], ["C", 0.1667, 0.1667, 0.5002], ["C", 0.3333, 0.5, 0.5002], ["C", 0.5, 0.8333, 0.5002], ["C", 0.5, 0.3333, 0.5002], ["C", 0.6667, 0.6667, 0.5002], ["C", 0.8333, 0.0, 0.5002], ["C", 0.6667, 0.1667, 0.5002], ["C", 0.8333, 0.5, 0.5002], ["C", 0.0, 0.8333, 0.5002], ["C", 0.0, 0.3333, 0.5002], ["Si", 0.1667, 0.6667, 0.4568], ["Si", 0.3333, 0.0, 0.4568], ["Si", 0.1667, 0.1667, 0.4568], ["Si", 0.3333, 0.5, 0.4568], ["Si", 0.5, 0.8333, 0.4568], ["Si", 0.5, 0.3333, 0.4568], ["Si", 0.6667, 0.6667, 0.4568], ["Si", 0.8333, 0.0, 0.4568], ["Si", 0.6667, 0.1667, 0.4568], ["Si", 0.8333, 0.5, 0.4568], ["Si", 0.0, 0.8333, 0.4568], ["Si", 0.0, 0.3333, 0.4568], ["C", 1.0, 0.5, 0.4424], ["C", 0.1667, 0.8333, 0.4424], ["C", 0.0, 0.0, 0.4424], ["C", 0.1667, 0.3333, 0.4424], ["C", 0.3333, 0.6667, 0.4424], ["C", 0.3333, 0.1667, 0.4424], ["C", 0.5, 0.5, 0.4424], ["C", 0.6667, 0.8333, 0.4424], ["C", 0.5, 1.0, 0.4424], ["C", 0.6667, 0.3333, 0.4424], ["C", 0.8333, 0.6667, 0.4424], ["C", 0.8333, 0.1667, 0.4424], ["Si", 1.0, 0.5, 0.3989], ["Si", 0.1667, 0.8333, 0.3989], ["Si", 0.0, 0.0, 0.3989], ["Si", 0.1667, 0.3333, 0.3989], ["Si", 0.3333, 0.6667, 0.3989], ["Si", 0.3333, 0.1667, 0.3989], ["Si", 0.5, 0.5, 0.3989], ["Si", 0.6667, 0.8333, 0.3989], ["Si", 0.5, 1.0, 0.3989], ["Si", 0.6667, 0.3333, 0.3989], ["Si", 0.8333, 0.6667, 0.3989], ["Si", 0.8333, 0.1667, 0.3989], ["C", 0.1667, 0.6667, 0.3843], ["C", 0.3333, 0.0, 0.3843], ["C", 0.1667, 0.1667, 0.3843], ["C", 0.3333, 0.5, 0.3843], ["C", 0.5, 0.8333, 0.3843], ["C", 0.5, 0.3333, 0.3843], ["C", 0.6667, 0.6667, 0.3843], ["C", 0.8333, 0.0, 0.3843], ["C", 0.6667, 0.1667, 0.3843], ["C", 0.8333, 0.5, 0.3843], ["C", 0.0, 0.8333, 0.3843], ["C", 0.0, 0.3333, 0.3843], ["H", 0.1667, 0.6667, 0.3597], ["H", 0.3333, 0.0, 0.3597], ["H", 0.1667, 0.1667, 0.3597], ["H", 0.3333, 0.5, 0.3597], ["H", 0.5, 0.8333, 0.3597], ["H", 0.5, 0.3333, 0.3597], ["H", 0.6667, 0.6667, 0.3597], ["H", 0.8333, 0.0, 0.3597], ["H", 0.6667, 0.1667, 0.3597], ["H", 0.8333, 0.5, 0.3597], ["H", 0.0, 0.8333, 0.3597], ["H", 0.0, 0.3333, 0.3597], ["Si", 0.9941, 0.4991, 0.9986], ["Si", 0.1614, 0.8326, 0.9999], ["Si", 0.9985, 0.0002, 0.0004], ["Si", 0.1645, 0.3347, 0.999], ["Si", 0.3338, 0.668, 0.9998], ["Si", 0.3286, 0.1655, 0.0004], ["Si", 0.4978, 0.4984, 0.0009], ["Si", 0.665, 0.8329, 0.001], ["Si", 0.4944, 0.9985, 0.9998], ["Si", 0.6627, 0.3319, 0.0001], ["Si", 0.8307, 0.666, 0.9997], ["Si", 0.8301, 0.1652, 0.0006], ["C", 0.1645, 0.666, 0.013], ["C", 0.3286, 0.9987, 0.0145], ["C", 0.1645, 0.1688, 0.0142], ["C", 0.3308, 0.5002, 0.0141], ["C", 0.4982, 0.8343, 0.0146], ["C", 0.4963, 0.3315, 0.0146], ["C", 0.6649, 0.6658, 0.0148], ["C", 0.8319, 0.0001, 0.0144], ["C", 0.6635, 0.1648, 0.0141], ["C", 0.8296, 0.4986, 0.0143], ["C", 0.9972, 0.8329, 0.0146], ["C", 0.9973, 0.3336, 0.0133], ["Si", 0.1662, 0.6665, 0.0573], ["Si", 0.3322, 0.9995, 0.0579], ["Si", 0.1665, 0.1673, 0.0578], ["Si", 0.3327, 0.5, 0.0577], ["Si", 0.4995, 0.8335, 0.0579], ["Si", 0.4993, 0.333, 0.058], ["Si", 0.6666, 0.6663, 0.058], ["Si", 0.8331, 0.9999, 0.0579], ["Si", 0.666, 0.1661, 0.0578], ["Si", 0.8326, 0.4996, 0.0576], ["Si", 0.9996, 0.8331, 0.0579], ["Si", 0.9996, 0.3335, 0.0574], ["C", 0.1667, 0.5, 0.0723], ["C", 0.3333, 0.8333, 0.0723], ["C", 0.1667, 1.0, 0.0723], ["C", 0.3333, 0.3333, 0.0723], ["C", 0.5, 0.6667, 0.0723], ["C", 0.5, 0.1667, 0.0723], ["C", 0.6667, 0.5, 0.0723], ["C", 0.8333, 0.8333, 0.0723], ["C", 0.6667, 1.0, 0.0723], ["C", 0.8333, 0.3333, 0.0723], ["C", 0.0, 0.6667, 0.0723], ["C", 0.0, 0.1667, 0.0723], ["Si", 0.1667, 0.5, 0.1159], ["Si", 0.3333, 0.8333, 0.1159], ["Si", 0.1667, 1.0, 0.1159], ["Si", 0.3333, 0.3333, 0.1159], ["Si", 0.5, 0.6667, 0.1159], ["Si", 0.5, 0.1667, 0.1159], ["Si", 0.6667, 0.5, 0.1159], ["Si", 0.8333, 0.8333, 0.1159], ["Si", 0.6667, 1.0, 0.1159], ["Si", 0.8333, 0.3333, 0.1159], ["Si", 0.0, 0.6667, 0.1159], ["Si", 0.0, 0.1667, 0.1159], ["C", 0.1667, 0.6667, 0.1304], ["C", 0.3333, 0.0, 0.1304], ["C", 0.1667, 0.1667, 0.1304], ["C", 0.3333, 0.5, 0.1304], ["C", 0.5, 0.8333, 0.1304], ["C", 0.5, 0.3333, 0.1304], ["C", 0.6667, 0.6667, 0.1304], ["C", 0.8333, 0.0, 0.1304], ["C", 0.6667, 0.1667, 0.1304], ["C", 0.8333, 0.5, 0.1304], ["C", 0.0, 0.8333, 0.1304], ["C", 0.0, 0.3333, 0.1304], ["Si", 0.1667, 0.6667, 0.1738], ["Si", 0.3333, 0.0, 0.1738], ["Si", 0.1667, 0.1667, 0.1738], ["Si", 0.3333, 0.5, 0.1738], ["Si", 0.5, 0.8333, 0.1738], ["Si", 0.5, 0.3333, 0.1738], ["Si", 0.6667, 0.6667, 0.1738], ["Si", 0.8333, 0.0, 0.1738], ["Si", 0.6667, 0.1667, 0.1738], ["Si", 0.8333, 0.5, 0.1738], ["Si", 0.0, 0.8333, 0.1738], ["Si", 0.0, 0.3333, 0.1738], ["C", 1.0, 0.5, 0.1882], ["C", 0.1667, 0.8333, 0.1882], ["C", 0.0, 0.0, 0.1882], ["C", 0.1667, 0.3333, 0.1882], ["C", 0.3333, 0.6667, 0.1882], ["C", 0.3333, 0.1667, 0.1882], ["C", 0.5, 0.5, 0.1882], ["C", 0.6667, 0.8333, 0.1882], ["C", 0.5, 1.0, 0.1882], ["C", 0.6667, 0.3333, 0.1882], ["C", 0.8333, 0.6667, 0.1882], ["C", 0.8333, 0.1667, 0.1882], ["Si", 1.0, 0.5, 0.2318], ["Si", 0.1667, 0.8333, 0.2318], ["Si", 0.0, 0.0, 0.2318], ["Si", 0.1667, 0.3333, 0.2318], ["Si", 0.3333, 0.6667, 0.2318], ["Si", 0.3333, 0.1667, 0.2318], ["Si", 0.5, 0.5, 0.2318], ["Si", 0.6667, 0.8333, 0.2318], ["Si", 0.5, 1.0, 0.2318], ["Si", 0.6667, 0.3333, 0.2318], ["Si", 0.8333, 0.6667, 0.2318], ["Si", 0.8333, 0.1667, 0.2318], ["C", 0.1667, 0.6667, 0.2463], ["C", 0.3333, 0.0, 0.2463], ["C", 0.1667, 0.1667, 0.2463], ["C", 0.3333, 0.5, 0.2463], ["C", 0.5, 0.8333, 0.2463], ["C", 0.5, 0.3333, 0.2463], ["C", 0.6667, 0.6667, 0.2463], ["C", 0.8333, 0.0, 0.2463], ["C", 0.6667, 0.1667, 0.2463], ["C", 0.8333, 0.5, 0.2463], ["C", 0.0, 0.8333, 0.2463], ["C", 0.0, 0.3333, 0.2463], ["H", 0.1667, 0.6667, 0.2709], ["H", 0.3333, 0.0, 0.2709], ["H", 0.1667, 0.1667, 0.2709], ["H", 0.3333, 0.5, 0.2709], ["H", 0.5, 0.8333, 0.2709], ["H", 0.5, 0.3333, 0.2709], ["H", 0.6667, 0.6667, 0.2709], ["H", 0.8333, 0.0, 0.2709], ["H", 0.6667, 0.1667, 0.2709], ["H", 0.8333, 0.5, 0.2709], ["H", 0.0, 0.8333, 0.2709], ["H", 0.0, 0.3333, 0.2709], ["O", 0.4737, 0.7957, 0.9058], ["O", 0.1473, 0.6796, 0.9115], ["O", 0.0027, 0.0032, 0.6703], ["Ta", 0.9222, 0.6833, 0.8206], ["O", 0.6634, 0.8145, 0.6692], ["O", 0.9085, 0.2782, 0.8106], ["O", 0.7112, 0.5196, 0.7287], ["Hf", 0.3226, 0.3142, 0.6953], ["O", 0.3277, 0.1566, 0.6668], ["O", 0.1648, 0.3423, 0.961], ["O", 0.786, 0.6493, 0.7889], ["O", 0.3232, 0.1566, 0.9622], ["O", 0.8165, 0.314, 0.7188], ["Hf", 0.1841, 0.0165, 0.7915], ["O", 0.1709, 0.1746, 0.9074], ["O", 0.2176, 0.1988, 0.8129], ["O", 0.0334, 0.8817, 0.8241], ["O", 0.4981, 0.4958, 0.6685], ["O", 0.5539, 0.7392, 0.732], ["O", 0.4608, 0.5016, 0.8494], ["O", 0.1715, 0.1842, 0.7241], ["O", 0.6397, 0.6538, 0.8991], ["O", 0.8301, 0.1626, 0.6663], ["O", 0.4555, 0.2341, 0.7163], ["Hf", 0.8286, 0.8531, 0.8771], ["O", 0.2917, 0.8668, 0.7274], ["O", 0.8384, 0.6668, 0.9624], ["O", 0.7845, 0.9652, 0.9089], ["O", 0.0099, 0.5222, 0.6686], ["O", 0.6583, 0.8255, 0.9636], ["O", 0.3564, 0.5256, 0.9046], ["O", 0.9971, 0.6335, 0.7195], ["Hf", 0.6338, 0.6647, 0.701], ["O", 0.5268, 0.0215, 0.6692], ["O", 0.593, 0.0696, 0.8027], ["O", 0.8041, 0.6362, 0.6687], ["O", 0.0397, 0.6796, 0.7824], ["Ta", 0.9509, 0.2271, 0.8505], ["O", 0.6615, 0.3708, 0.8435], ["Ta", 0.6498, 0.4767, 0.8778], ["O", 0.3921, 0.761, 0.7787], ["O", 0.9295, 0.0465, 0.8528], ["O", 0.8352, 0.7974, 0.7196], ["O", 0.1547, 0.8308, 0.9609], ["Hf", 0.3251, 0.8244, 0.9304], ["O", 0.9684, 0.2788, 0.8994], ["O", 0.6282, 0.1342, 0.9116], ["O", 0.7958, 0.6663, 0.8543], ["Hf", 0.1363, 0.0021, 0.9309], ["O", 0.2073, 0.8536, 0.6701], ["O", 0.0268, 0.5964, 0.8366], ["O", 0.4952, 0.5019, 0.9632], ["O", 0.1581, 0.3634, 0.8532], ["Hf", 0.1903, 0.6743, 0.7005], ["O", 0.685, 0.3431, 0.7819], ["Ta", 0.7309, 0.1312, 0.7038], ["O", 0.0087, 0.005, 0.9632], ["O", 0.1844, 0.3338, 0.6677], ["Hf", 0.2057, 0.6755, 0.8081], ["O", 0.6422, 0.814, 0.8537], ["O", 0.5557, 0.057, 0.7285], ["O", 0.8283, 0.1616, 0.9621], ["O", 0.5047, 0.3318, 0.9015], ["O", 0.279, 0.8978, 0.8021], ["Hf", 0.4944, 0.1888, 0.9335], ["Hf", 0.5297, 0.3512, 0.7557], ["Ta", 0.3044, 0.3965, 0.8206], ["O", 0.3513, 0.6802, 0.9614], ["Hf", 0.1761, 0.3521, 0.9166], ["Hf", 0.5271, 0.664, 0.9375], ["Ta", 0.7171, 0.2544, 0.8165], ["Hf", 0.9824, 0.012, 0.7152], ["O", 0.4475, 0.4671, 0.7269], ["O", 0.4375, 0.4402, 0.7849], ["O", 0.8026, 0.4999, 0.9016], ["Ta", 0.7936, 0.1341, 0.9204], ["O", 0.0472, 0.9307, 0.7558], ["O", 0.3333, 0.6947, 0.8452], ["O", 0.2322, 0.4965, 0.7965], ["O", 0.4766, 0.9956, 0.9621], ["O", 0.976, 0.8357, 0.9064], ["Hf", 0.3835, 0.0333, 0.6973], ["Hf", 0.8244, 0.4816, 0.6942], ["O", 0.6761, 0.3246, 0.667], ["O", 0.2295, 0.5565, 0.7295], ["Hf", 0.3892, 0.589, 0.7555], ["O", 0.9852, 0.5048, 0.9611], ["O", 0.3199, 0.0008, 0.914], ["Ta", 0.4659, 0.6812, 0.8696], ["O", 0.3863, 0.1332, 0.7717], ["O", 0.6455, 0.3178, 0.9628], ["Hf", 0.9062, 0.703, 0.7506], ["O", 0.3243, 0.6687, 0.6687], ["Hf", 0.4424, 0.9646, 0.7693], ["O", 0.8337, 0.0643, 0.7254], ["O", 0.7656, 0.1987, 0.8588], ["Hf", 0.959, 0.6339, 0.9313]]}, "definitions": "The barrier for holes is the channel's valence edge less the insulator's, and that for electrons is the insulator's conduction edge less the channel's. By our own rule, the glass's valence edge passes over one filled level for every 20 anions, which in oxides usually puts it 0.2 to 0.7 eV under the highest, and with nitrogen can put it further. Its conduction edge passes over up to as many empty levels that are spread over fewer than ten atoms.", "run_times": ["r²SCAN and HSE06 on the channel's crystal (8 atoms): 8 s on 16 vCPUs (Intel Xeon).", "melt, quench and vibrations of the glass with PET-MAD, 6 runs (104 atoms): 1,465 to 3,469 s each on 4 vCPUs (AMD EPYC, Intel Xeon).", "r²SCAN relaxation of the glass in the DFT code, 6 runs (104 atoms): 164 to 480 s each on 16 vCPUs (AMD EPYC).", "levels of the glass in the DFT code, once with HSE06 and twice with dielectric-dependent PBE0, 6 runs (104 atoms): 425 to 805 s each on 16 vCPUs (AMD EPYC, Intel Xeon).", "melt and quench of the insulator on the channel with PET-MAD, 10 runs (265 atoms): 1,236 to 1,902 s each on 16 vCPUs (AMD EPYC).", "r²SCAN relaxation of the stack in the DFT code, 10 runs (361 atoms): 181 to 518 s each on 16 vCPUs (AMD EPYC)."]}